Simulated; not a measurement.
{"formula": "Cu4TeSe3", "space_group": "Pmn2_1", "property": "electric field gradients and quadrupole couplings", "method": {"name": "r²SCAN", "program": "dft", "known_error": "In our tests on 74 crystals, 83 quadrupole couplings of various elements lay typically 10% from the measured ones, and within 25% four times in five, though small ones can be far off."}, "notes": ["The gradients are for atoms at rest. Vzz is the tensor's principal value of largest size. A coupling is the size of eQVzz/h, for the isotope's tabulated quadrupole moment Q (Stone, IAEA, INDC(NDS)-0833, 2021). A site's number counts its element's sites in the structure's order.", "Spin–orbit coupling is left out, which can move the gradients at and beside Te. In our tests it moved some heavy elements' by next to nothing, and Bi's in Bi₂Se₃ by over half."], "caution": "Some of these results are doubtful; see the notes after them.", "structure": {"cell": {"a": 7.696, "b": 6.584, "c": 6.69}, "sites": [["Cu", "2a", 0, 0.1654, 0], ["Cu", "2a", 0, 0.8101, 0.4765], ["Cu", "4b", 0.2359, 0.6565, 0.9767], ["Te", "2a", 0, 0.1644, 0.6237], ["Se", "2a", 0, 0.8294, 0.1259], ["Se", "4b", 0.2497, 0.3313, 0.1252]], "relaxed_in": "r²SCAN", "starting_structure": "a calculated one from the Alexandria database"}, "values": {"sites": {"Cu1": {"Vzz_1e21_V_per_m2": 0.73, "asymmetry": 0.81, "Vzz_axis": "towards a neighbouring Se", "isotope": "63Cu", "quadrupole_coupling_size_MHz": 3.87, "highest_NQR_line_MHz": 2.14}, "Cu2": {"Vzz_1e21_V_per_m2": 4.17, "asymmetry": 0.57, "Vzz_axis": "towards a neighbouring Te", "isotope": "63Cu", "quadrupole_coupling_size_MHz": 22.2, "highest_NQR_line_MHz": 11.7}, "Cu3": {"Vzz_1e21_V_per_m2": 3.18, "asymmetry": 0.91, "Vzz_axis": "towards a neighbouring Te", "isotope": "63Cu", "quadrupole_coupling_size_MHz": 16.9, "highest_NQR_line_MHz": 9.53}, "Te": {"Vzz_1e21_V_per_m2": -19.8, "asymmetry": 0.04}, "Se1": {"Vzz_1e21_V_per_m2": -7.72, "asymmetry": 0.8}, "Se2": {"Vzz_1e21_V_per_m2": 5.8, "asymmetry": 0.86}}}, "ground_state": {"method": "r²SCAN", "program": "dft", "energy_above_hull_meV_per_atom": 34, "magnetic_order": "none"}, "notes_on_the_results": {"notes": ["At Cu1, a coarser mesh of k-points changes the gradient by 12%.", "By Löwdin's projections, Cu1's d orbitals hold 9.65 electrons, and dxy + dx²−y² − (dxz + dyz)/2 − dz² is +0.01, with z along the axis of Vzz; Cu2's d orbitals hold 9.65 electrons, and dxy + dx²−y² − (dxz + dyz)/2 − dz² is +0.01, with z along the axis of Vzz; Cu3's d orbitals hold 9.65 electrons, and dxy + dx²−y² − (dxz + dyz)/2 − dz² is 0.00, with z along the axis of Vzz. These counts move charge from anions to cations, so they compare only between sites with like neighbours, and to about 0.03 electron. A positive imbalance makes Vzz more positive, but uneven p orbitals, which aren't counted, often outweigh it.", "At Te, Se1 and Se2, a coarser mesh of k-points may change the gradient by up to a quarter, or by 0.04 × 10²¹ V/m² where it is small.", "Where the asymmetry is near 1, Vzz's sign and axis say little."]}, "run_times": {"this_property": ["r²SCAN single point with electric field gradients, 2 runs (16 atoms): 22 s (256 k-points) and 25 s (560 k-points) on 16 vCPUs (AMD EPYC).", "r²SCAN single point (16 atoms, 256 k-points): 34 s on 16 vCPUs (AMD EPYC).", "Together these used 22 vCPU-minutes."]}}